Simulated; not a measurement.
{"formula": "LiBaCu2P2", "space_group": "P-3m1", "property": "relaxed structure and formation energy", "method": {"name": "r²SCAN", "program": "dft", "known_error": "On compounds other than oxides and halides in our tests, it missed measured formation enthalpies by 0.06 eV per atom and volumes by 1.6% on average. Its competing phases and elements may have used any of our builds. Put on one zero, their energies agreed within 0.13 meV per atom in nine of ten, but about one magnetic run in fifty ended in another state."}, "notes": ["A learned potential took the relaxation's first steps, and DFT finished it. No distortion of lower symmetry was looked for, except any that an order of spins or orbitals brings, so the crystal may be unstable against one.", "The hull is built from a list of measured and predicted phases of these elements, in the same method. Most of those were relaxed by a learned potential and then loosely by DFT, which in a few left the potential's cell as it was.", "In our tests the cohesive energies of 22 transition metals missed by 0.4 eV per atom on average, and a compound carries its elements' errors in proportion.", "The states at the Fermi level are averaged over about 0.1 eV.", "The formation energy is relative to bcc Li, bcc Ba, fcc Cu and black P (measured enthalpies usually start from red P or else from white P, which lies higher).", "Our list of phases has no other structure of this formula, so none was compared."], "structure": {"cell": {"a": 4.055, "c": 7.434}, "sites": [["Li", "1a", 0, 0, 0], ["Ba", "1b", 0, 0, 0.5], ["Cu", "2d", "1/3", "2/3", 0.1374], ["P", "2d", "1/3", "2/3", 0.8021]], "relaxed_in": "r²SCAN", "before_relaxation": {"source": "a calculated one, made by putting other elements into a structure from the Materials Project or the Crystallography Open Database and relaxing it with the learned potential PET-OMat", "space_group": "P-3m1", "cell": {"a": 4.082, "c": 7.416}, "sites": [["Li", "1a", 0, 0, 0], ["Ba", "1b", 0, 0, 0.5], ["Cu", "2d", "1/3", "2/3", 0.1371], ["P", "2d", "1/3", "2/3", 0.8001]]}}, "values": {"formation_energy_eV_per_atom": -0.696, "energy_above_hull_meV_per_atom": 21, "cohesive_energy_eV_per_atom": 3.73, "band_gap_eV": 0.0, "states_at_fermi_level_per_eV_per_atom": 0.41, "unenhanced_sommerfeld_coefficient_mJ_per_K2_per_mol_of_atoms": 0.96, "density_g_per_cm3": 5.23, "volume_Å3_per_atom": 17.64, "magnetic_order": "none", "dimensions_of_bonding": 3, "is_polar": false, "nearest_neighbours_Å": {"Cu–P": 2.38, "Li–Cu": 2.55, "Ba–P": 3.24}, "neighbours": {"Li": "6 Cu at 2.55 Å and 6 P at 2.77 Å", "Ba": "6 P at 3.24 Å [BaP₆ octahedron, angles 77 to 103°]", "Cu": "4 P (3 at 2.38 and 1 at 2.49 Å) and 3 Li at 2.55 Å [CuP₄, with angles of 101 and 117°]", "P": "4 Cu (3 at 2.38 and 1 at 2.49 Å), 3 Li at 2.77 Å and 3 Ba at 3.24 Å"}, "shortest_distances_of_other_pairs_Å": {"Cu–Cu": 3.11, "Ba–Cu": 3.57, "Li–Ba": 3.72}, "lowest_mixture_of_other_formulas": [{"formula": "Li2BaCu2P2", "space_group": "R-3m", "share_of_atoms": 0.583, "formation_energy_eV_per_atom": -0.757, "structure_is_by_analogy": true}, {"formula": "Ba2Cu3P4", "space_group": "Ibam", "share_of_atoms": 0.3, "formation_energy_eV_per_atom": -0.73, "structure_is_from": "the Materials Project"}, {"formula": "BaCu4P2", "space_group": "Cmmm", "share_of_atoms": 0.117, "formation_energy_eV_per_atom": -0.491, "structure_is_from": "OQMD"}], "energy_above_that_mixture_meV_per_atom": 21}, "notes_on_the_results": {"notes": ["Through its 6 P, Li shares faces with 2 Ba and 6 Cu, edges with 6 Li, and corners with 12 Ba and 6 Cu. Through its 6 P, Ba shares faces with 2 Li, edges with 6 Ba and 6 Cu, and corners with 12 Li and 12 Cu. Through its 4 P, Cu shares faces with 3 Li, edges with 3 Ba and 3 Cu, and corners with 3 Li, 6 Ba and 6 Cu (Cu–P–Cu 117°).", "No lower state came from starting with parallel spins."]}, "run_times": {"relaxation_and_ground_state": ["The learned potential PET-MAD, first guess at the structure, which DFT may not use (6 atoms): 7 s on 4 vCPUs (AMD EPYC).", "r²SCAN single point, 5 runs (6 atoms): from 10 s (375 k-points, light settings) to 20 s (375 k-points, spin-polarised, light settings) on 4 vCPUs (Intel Xeon), summing to 66 s.", "r²SCAN relaxation (6 atoms, 405 k-points, 5 steps): 26 s on 4 vCPUs (Intel Xeon).", "r²SCAN single point with band energies (6 atoms, 450 k-points, bands at 257 k-points): 50 s on 4 vCPUs (Intel Xeon).", "Together these used 9.9 vCPU-minutes."]}}